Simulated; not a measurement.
{"formula": "Ca4P", "space_group": "Pm-3m", "property": "electric field gradients and quadrupole couplings", "method": {"name": "r²SCAN+rVV10", "program": "dft", "known_error": "In our tests on 74 crystals, none a known magnet or with a U, 83 quadrupole couplings lay typically 10% from the measured ones, but small ones can be far off, and in four salts with nearly degenerate d orbitals Fe's Mössbauer splittings were mostly 1.6 to 3 times too large."}, "notes": ["The gradients are for atoms at rest. Vzz is the tensor's principal value of largest size. A coupling is the size of eQVzz/h, for the isotope's tabulated quadrupole moment Q (Stone, IAEA, INDC(NDS)-0833, 2021). A site's number counts its element's sites in the structure's order.", "The gradients are those of the magnetic state, whose order, uneven filling of the orbitals or slight distortion can give a site a gradient or an asymmetry that the structure's symmetry forbids. Where it makes a site's atoms differ, the largest is given. An NQR line leaves out the hyperfine field of that order, which would split it."], "caution": "The crystal's structure or ground state is in some doubt; see the notes after the results.", "structure": {"cell": {"a": 5.658}, "sites": [["Ca", "1a", 0, 0, 0], ["Ca", "3c", 0, 0.5, 0.5], ["P", "1b", 0.5, 0.5, 0.5]], "relaxed_in": "r²SCAN+rVV10", "starting_structure": "a calculated one from the Alexandria database"}, "values": {"sites": {"Ca1": {"Vzz_1e21_V_per_m2": 0.0}, "Ca2": {"Vzz_1e21_V_per_m2": -5.77, "asymmetry": 0.0, "Vzz_axis": "along ⟨100⟩ (towards a neighbouring P)", "isotope": "43Ca", "quadrupole_coupling_size_MHz": 5.69, "highest_NQR_line_MHz": 1.22}, "P": {"Vzz_1e21_V_per_m2": 0.0}}}, "ground_state": {"method": "r²SCAN+rVV10", "program": "dft", "energy_above_hull_meV_per_atom": 123, "magnetic_order": "ferromagnetic", "kind_of_order_is_decided_in_this_method": false}, "notes_on_the_results": {"notes": ["The remaining notes are on the crystal's structure and ground state.", "The magnetic order is undecided, since a rougher run with opposed spins, which are slight within the atomic spheres, ended near or below parallel spins and wasn't followed up. DFT often gives a metal weak moments that the real one lacks, so this one's may not be real."]}, "run_times": {"this_property": ["r²SCAN+rVV10 single point with electric field gradients (5 atoms, 2,000 k-points, spin-polarised): 18 s on 16 vCPUs (AMD EPYC).", "r²SCAN+rVV10 single point with electric field gradients (5 atoms, 11×11×11 k-mesh, spin-polarised): 38 s on 4 vCPUs (AMD EPYC).", "Together these used 7.3 vCPU-minutes."]}}